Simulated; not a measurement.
{"formula": "Sc3Zr2Cu3", "space_group": "Immm", "property": "orbital make-up of the electronic states", "method": {"name": "r²SCAN, with Löwdin's projections of the states", "program": "our DFT code", "known_error": "In our tests on 61 crystals, our DFT code and VASP agreed within 0.05 eV on a centre and 1 point on a share nine times in ten, but another choice of orbitals often changes a share by 10 to 60% of itself, and typically moves a centre by 0.1 eV, or by 0.3 for an early metal's d and 0.7 for a metal's p."}, "notes": ["Our DFT code projects the states on free atoms' orbitals, made orthogonal by Löwdin's method, and our own script averages over energy, so counts and shares are approximate.", "A shell's centre is the mean energy of the middle 80% of its filled states, over all its element's atoms, and its marks are the means around their 10% and 90% points. Its count includes its share of the bonds, so a formally empty shell has one too.", "Energies are from the Fermi level, and states are counted down to −12 eV, or −17 for Sc 3d and Zr 4d. A shell may have gaps between its marks, so its centre is a mean and needn't be a level. Weight in a distant band can pull a mark far out, and the centre too.", "Densities of states are of both spins, and are converged to about 5%, except beside narrow peaks and in dips. Those at the Fermi level are averaged over about 0.1 eV, so beside a steep edge they take in its tail.", "The rest of the states lies in shells that aren't named, such as most elements' outer s, or in no orbital, as between the atoms. Most metals' empty p shells aren't projected on, so their neighbours' counts and shares take in part of that weight.", "The d shell of Sc is wide enough to take in part of the neighbours' states, so its weight in the filled states and at the Fermi level can be too high."], "structure": {"cell": {"a": 3.252, "b": 4.692, "c": 19.6}, "sites": [["Sc", "2a", 0, 0, 0], ["Sc", "4j", 0.5, 0, 0.3821], ["Zr", "4i", 0, 0, 0.2279], ["Cu", "2c", 0.5, 0.5, 0], ["Cu", "4j", 0.5, 0, 0.1114]], "relaxed_in": "r²SCAN", "starting_structure": "a calculated one from the Alexandria database"}, "values": {"filled_shells": {"Sc 3d": {"electrons_per_atom": 1.9, "centre_eV": -1.75, "lower_mark_eV": -3.9, "upper_mark_eV": -0.2}, "Zr 4d": {"electrons_per_atom": 3.3, "centre_eV": -1.53, "lower_mark_eV": -3.4, "upper_mark_eV": -0.3}, "Cu 3d": {"electrons_per_atom": 9.7, "centre_eV": -3.31, "lower_mark_eV": -3.8, "upper_mark_eV": -2.7}}, "states_at_the_fermi_level_per_eV_per_atom": 0.82, "mean_states_per_eV_per_atom_in_ranges_from_the_fermi_level": {"−1.5 to 0 eV": 0.78, "−0.3 to 0 eV": 0.89, "0 to 0.3 eV": 0.67, "0 to 1.5 eV": 1.0}, "shares_at_the_fermi_level_percent": {"Sc 3d": 40, "Zr 4d": 30, "Cu 3d": 6, "the rest": 23}, "states_at_the_fermi_level_per_eV_per_atom_of_its_element": {"Sc 3d": 0.87, "Zr 4d": 1.0, "Cu 3d": 0.14}}, "ground_state": {"method": "r²SCAN", "program": "our DFT code", "energy_above_hull_meV_per_atom": 49, "magnetic_order": "none"}, "notes_on_the_results": {"notes": ["Within 1.5 eV of the Fermi level the density of states, per eV and atom and averaged over about 0.1 eV, is highest (1.52) at +0.80 eV. Within 1.5 eV of the Fermi level it is lowest (0.57) at the lower end of that range."]}, "run_times": {"this_property": ["Our DFT code, r²SCAN single point with density of states (8 atoms, 11×11×11 k-mesh, 20×20×20 k-mesh for the density of states): 72 s on 16 vCPUs (AMD EPYC)."]}}